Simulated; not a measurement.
{"formula": "SrO", "space_group": "Pm-3m", "property": "infrared spectrum", "method": {"name": "r²SCAN, from the harmonic vibrations at Γ and the Born charges", "program": "dft", "known_error": "In our tests of r²SCAN on 200 measured infrared and Raman lines of 41 crystals, half of the frequencies were within 1.6% and nine in ten within 7%, soft ones worst, but no intensity was compared with a measurement."}, "notes": ["By symmetry, the optical modes are T1u, seen in infrared spectra alone.", "The lines are at their harmonic, transverse frequencies. Stability away from Γ wasn't calculated. Intensities are areas, averaged over directions and for a mole of the formula as it's written. A relative one has the largest as 100. Only the main shares of the kinetic energy are given.", "The remaining notes are on the crystal's structure and ground state.", "The gap in r²SCAN is typically 20 to 30% too narrow, by our tests."], "values": {"infrared_active_lines": 1, "strongest_line_cm-1": 127, "its_intensity_km_per_mol": 1425, "total_intensity_km_per_mol": 1425, "highest_polar_longitudinal_frequency_cm-1": 461, "lines": [{"frequency_cm-1": 127, "symmetry": "T1u", "relative_intensity": 100, "raman_active": false, "kinetic_energy": "O 85%, Sr 15%"}]}, "measured": ["Measured on SrO (cubic, Fm-3m): zone-centre LO phonon 487 cm⁻¹.", "Measured on SrO (Fm-3m): zone-centre LO phonon 487 cm⁻¹ (approximate, from high-frequency cut-off, second-order Raman)."], "structure": {"cell": {"a": 3.103}, "sites": [["Sr", "1a", 0, 0, 0], ["O", "1b", 0.5, 0.5, 0.5]], "relaxed_in": "r²SCAN", "starting_structure": "a calculated one from the Open Quantum Materials Database"}, "ground_state": {"method": "r²SCAN", "program": "dft", "energy_above_hull_meV_per_atom": 381, "magnetic_order": "none"}, "notes_on_the_results": {"notes": ["The Born charges, as means over directions and each element's atoms, are 2.57 for Sr and −2.57 for O. A flat surface's strongest phonon polariton, at which the permittivity is −1, lies at 417 cm⁻¹.", "The remaining notes are on the crystal's structure and ground state.", "The crystal lies 381 meV per atom above another structure of this formula, a measured one (COD 7200689) in space group Fm-3m."]}, "run_times": {"this_property": ["r²SCAN DFPT Γ-point phonons, permittivity and Born charges with their ground state (2 atoms, 500 k-points, further k-points of its own for the field's response): 8 s on 4 vCPUs (AMD EPYC)."]}}